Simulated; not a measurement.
{"series": "Adatoms on Pt(111) with a quarter monolayer of I", "what_changes": "the adatom", "about": "These values are gathered from the members' own records, and the series may have further members that aren't given here. A pair of members is compared in the methods that have both. The methods disagree on it if two put it in opposite orders, each by more than any stated margin, and it's otherwise too close to tell if one is within that margin. Signs are counted likewise. A percentage is null where the mean size is within the margin. Agreement between methods doesn't show that they're right.", "quantities": [{"quantity": "adsorption energy, in eV", "methods_and_checks": ["Plane-wave PAW in the DFT code. Sites and paths were searched on a learned potential that was corrected to each member's first method, and were converged in every semilocal one, while any hybrid's values are single points. An adsorption energy is from the clean slab and the free atom, and is negative where the atom binds. Against 26 measured adsorption energies of metal atoms, nearly all on metals, r²SCAN+rVV10's median error is 26% (0.53 eV; always guessing the measured median gives 15%), and it binds too strongly in 21. That misses our mark of 10%."], "members": [{"member": "Co", "note": "Its own record lists a doubt, and the adatom is only metastable on the surface. A rearranged structure has an adsorption energy of -5.08 eV in PBEsol.", "PBEsol": -4.964, "r²SCAN+rVV10": -4.61, "RPBE": -3.966}, {"member": "Cu", "note": "Its own record lists a doubt.", "PBEsol": -3.873, "r²SCAN+rVV10": -4.037, "RPBE": -3.075}, {"member": "Mo", "note": "Its own record lists a doubt.", "PBEsol": -6.302, "r²SCAN+rVV10": -5.438}, {"member": "Ru", "note": "Its own record lists a doubt, and the adatom is only metastable on the surface. A rearranged structure has an adsorption energy of -6.37 eV in PBEsol.", "PBEsol": -6.032, "r²SCAN+rVV10": -5.398, "RPBE": -4.699}, {"member": "W", "note": "Its own record lists a doubt.", "PBEsol": -7.987, "r²SCAN+rVV10": -7.335}, {"member": "Pt", "note": "Its own record lists a doubt, and the adatom is only metastable on the surface.", "PBEsol": -5.79, "r²SCAN+rVV10": -5.554, "RPBE": -4.494}], "agreement": {"margin": 0.02, "all methods": {"on_each_member's_sign": {"agree": 6, "disagree": 0}, "on_each_pair's_order": {"agree": 13, "disagree": 2}}, "r²SCAN+rVV10 against PBEsol": {"on_each_member's_sign": {"agree": 6, "disagree": 0}, "on_each_pair's_order": {"agree": 13, "disagree": 2}, "mean_difference": 0.429, "mean_absolute_difference_as_percent_of_the_mean_size": 8.3, "mean_absolute_difference_in_changes_between_members_as_percent_of_their_mean_size": 26.9}, "RPBE against PBEsol": {"on_each_member's_sign": {"agree": 4, "disagree": 0}, "on_each_pair's_order": {"agree": 6, "disagree": 0}, "mean_difference": 1.11, "mean_absolute_difference_as_percent_of_the_mean_size": 21.4, "mean_absolute_difference_in_changes_between_members_as_percent_of_their_mean_size": 26.1}}}, {"quantity": "barrier for hopping, in the easiest direction, in eV", "methods_and_checks": ["Plane-wave PAW in the DFT code. Sites and paths were searched on a learned potential that was corrected to each member's first method, and were converged in every semilocal one, while any hybrid's values are single points. A barrier for hopping is the highest saddle on the lowest route that was found from the adatom's lowest site to a copy of it, less that site's energy. On flat faces, mostly of metals, r²SCAN+rVV10's barriers have a median error of 26% against 87 measurements, which misses our mark of 20%. No strained, capped, alloyed or partly covered metal was among them."], "members": [{"member": "Cu", "note": "Its own record lists a doubt.", "PBEsol": 0.307}, {"member": "W", "note": "Its own record lists a doubt.", "PBEsol": 0.327, "r²SCAN+rVV10": 0.33}]}]}